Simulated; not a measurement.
{"formula": "Ba6ZnAl", "space_group": "I4/mmm", "property": "surface energy and work function", "of": {"face": "(1 0 3)", "termination": "half a plane of Zn, with 3 Ba at 1.15 Å beneath it as cut"}, "method": {"name": "r²SCAN on a slab", "program": "dft"}, "notes": ["The cut leaves half of one plane on each side, and a face that ends in a whole plane can have very different values.", "The cut breaks 17.5 Ba–Ba (3.81 to 4.84 Å), 4.7 Ba–Zn (3.55 Å) and 2.3 Ba–Al (3.55 Å) bonds per nm², for the two new faces together.", "The slab is bare and stoichiometric. A learned potential (PET-OMat) chose its cut and starting positions, from which r²SCAN relaxed it, with its middle held.", "The remaining notes are on the crystal's structure and ground state.", "r²SCAN can give a metal moments that are too large, or that the real one lacks, and can choose the wrong order."], "caution": "Some of these results are doubtful; see the notes after them.", "structure": {"cell": {"a": 5.98, "c": 22.448}, "sites": [["Ba", "4e", 0, 0, 0.2545], ["Ba", "8g", 0, 0.5, 0.0849], ["Zn", "2a", 0, 0, 0], ["Al", "2b", 0, 0, 0.5]], "relaxed_in": "r²SCAN", "starting_structure": "a calculated one from the Alexandria database", "slab": {"atoms": 48, "thickness_A": 14.0, "surface_cell": {"a": 11.96, "b": 14.68, "gamma": 101.8}}}, "values": {"surface_energy_J_per_m2": null, "work_function_eV": null}, "ground_state": {"method": "r²SCAN", "program": "dft", "energy_above_hull_meV_per_atom": 34, "magnetic_order": "ferromagnetic", "kind_of_order_is_decided_in_this_method": false}, "notes_on_the_results": {"notes": ["More than 3.5 Å below the face, neighbouring atoms move 0.5 Å against each other as the slab relaxes, so it may no longer be a piece of this crystal. So its figures are unreliable, and none is given as a value.", "The remaining notes are on the crystal's structure and ground state.", "The magnetic order is undecided, since a rougher run with opposed spins, which are slight within the atomic spheres, ended near or below parallel spins and wasn't followed up."], "on_the_method": {"known_error": "None applies, since it gives no value."}}, "run_times": {"this_property": ["The learned potential PET-OMat, first guess at the structure, which DFT may not use (8 atoms): 7 s on 4 vCPUs (Intel Xeon).", "The learned potential PET-OMat, screening and relaxations of candidate slabs, 3 runs (at most 96 atoms): from 52 s (1 face) to 5.2 min (14 faces) on 16 vCPUs (AMD EPYC), summing to 7.1 min.", "r²SCAN relaxation in a fixed cell, 7 runs (spin-polarised, cell with vacuum): from 42 s (8 atoms, 49 k-points, 5 steps) to 27 min (48 atoms, 12 k-points, 7 steps) on 16 vCPUs, summing to 77 min.", "r²SCAN single point (8 atoms, 100 k-points, spin-polarised, cell with vacuum): 3.4 min on 4 vCPUs (Intel Xeon).", "r²SCAN single point, 10 runs (spin-polarised): from 84 s (8 atoms, 600 k-points) to 18 min (48 atoms, 20 k-points, cell with vacuum) on 16 vCPUs, summing to 64 min.", "Together these used 40 vCPU-hours.", "These runs were for 6 cuts of its faces together."]}}